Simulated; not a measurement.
{"material": "SbI₃ on MoTe₂", "family": "stacked monolayers of unlike semiconductors", "design": {"first": "MoTe2", "second": "SbI3"}, "what": "The band offsets of one monolayer on another. The barrier for an electron is the second sheet's conduction edge less the first's, and for a hole the first's valence edge less the second's. Where a sheet's two faces are of different elements, the one named last faces the other sheet. A polar sheet's free structure may be given either way up. No sheet's stability was tested. Structures are Cartesian, in Å.", "method": "Each free sheet is relaxed in r²SCAN+rVV10 within its structure type, after a rough relaxation in PBEsol. Its band edges against the vacuum are HSE06's, with r²SCAN's shift by spin–orbit coupling. A slightly strained common cell, relaxed in r²SCAN+rVV10, adds the dipole that joining makes. It stands for a twisted or incommensurate stack, on which the spacing and binding depend. The sheets' mixing of states and screening of each other are left out, as are excitons, and an alloy is one ordered cell. All is in VASP, without spin polarisation.", "check_against_measurements": {"summary": "No barrier for electrons was scored against a measurement in this family. Five between dichalcogenides of Mo, W or Pt were missed by 0.07 eV on average (Baranowski 2017, Li 2021, Catanzaro 2023, Zhao 2024, Zhang 2025). The one that was found for another sheet, from MoS₂ into BN, is converted from two measurements for holes that disagree (Xing 2020, Huberich 2026), and the calculation is 1.3 eV under their mean. The barrier for holes failed its check, mostly through doubtful measurements that it missed by up to 2.8 eV, as from WSe₂ into SnS₂ (Zribi 2019). It was 0.4 to 0.5 eV too small into BN from three dichalcogenides (Ulstrup 2019, Sushko 2020, Magorrian 2022), and 0.4 too large from MoSe₂ into PbI₂ (Xiao 2020). From WS₂ into GaS it is 0.97 eV, against 0.58 for stoichiometric GaS and 0.92 for a sulphur-poor film (Lu 2021). The least change below is a guess from those misses. No binding energy was checked.", "properties": {"barrier for electrons": {"bar": "unchecked", "least_change_taken_as_resolved": "0.6 eV"}}, "failed": {"barrier for holes": "an error in a change of 1.12 eV, against a bar of 0.35 and 1.07 for predicting no change, mostly through three doubtful measurements among nine"}}, "caution": "Some of these results are doubtful; see the notes after them.", "first": {"name": "MoTe2", "formula": "MoTe2", "structure_type": "trigonal prisms, like MoS₂", "edges_against_the_facing_vacuum_eV": {"r2SCAN": {"valence": -5.036, "conduction": -3.867}, "HSE06": {"valence": -5.216, "conduction": -3.713}, "HSE06_with_spin_orbit_shift": {"valence": -5.084, "conduction": -3.716}}, "edges_in_this_cell's_zone": ["K", "K"], "gap_eV": 1.367, "least_direct_gap_eV": 1.367, "vacuum_rise_from_far_to_facing_side_eV": 0.0, "before_relaxing": {"symbols": ["Te", "Mo", "Te"], "cell": [[3.5894, 0.0, 0.0], [-1.7947, 3.108512, 0.0], [0.0, 0.0, 17.58497]], "positions": [[0.0, 2.072341, 7.0], [0.0, 0.0, 8.792485], [0.0, 2.072341, 10.58497]]}, "relaxed": {"symbols": ["Te", "Mo", "Te"], "cell": [[3.542262, 0.0, 0.0], [-1.771131, 3.067689, 0.0], [0.0, 0.0, 17.591053]], "positions": [[-0.0, 2.045126, 7.0], [-0.0, 0.0, 8.795526], [-0.0, 2.045126, 10.591053]]}}, "second": {"name": "SbI3", "formula": "SbI3", "structure_type": "a honeycomb of octahedra, like BiI₃", "edges_against_the_facing_vacuum_eV": {"r2SCAN": {"valence": -6.303, "conduction": -3.848}, "HSE06": {"valence": -6.57, "conduction": -3.783}, "HSE06_with_spin_orbit_shift": {"valence": -6.431, "conduction": -4.015}}, "edges_in_this_cell's_zone": ["0.33 Å⁻¹ from Γ", "Γ"], "gap_eV": 2.416, "least_direct_gap_eV": 2.592, "vacuum_rise_from_far_to_facing_side_eV": 0.0, "before_relaxing": {"symbols": ["I", "I", "I", "Sb", "I", "I", "Sb", "I"], "cell": [[7.034205, 0.0, 0.0], [-3.517102, 6.0918, 0.0], [0.0, 0.0, 17.204883]], "positions": [[1.172367, 2.0306, 7.0], [2.344735, 0.0, 10.204883], [4.68947, -0.0, 7.0], [0.0, 4.0612, 8.602441], [2.344735, 4.0612, 10.204883], [-2.344735, 4.0612, 7.0], [3.517102, 2.0306, 8.602441], [-1.172367, 2.0306, 10.204883]]}, "relaxed": {"symbols": ["I", "I", "I", "Sb", "I", "I", "Sb", "I"], "cell": [[7.439989, 0.0, 0.0], [-3.719994, 6.443219, 0.0], [0.0, 0.0, 17.555142]], "positions": [[1.267696, 2.195714, 7.0], [2.535392, 0.0, 10.555142], [4.904597, 0.0, 7.0], [0.0, 4.295479, 8.777571], [2.452298, 4.247505, 10.555142], [-2.452298, 4.247505, 7.0], [3.719994, 2.14774, 8.777571], [-1.267696, 2.195714, 10.555142]]}}, "alignment": "type II, with electrons in SbI₃ and holes in MoTe₂, 1.06 eV apart", "barriers_from_first_into_second_eV": {"electron": -0.307, "hole": 1.356}, "stack": {"principal_strains": [[0.0045, 0.0045], [-0.0044, -0.0044]], "spacing_A": 3.843, "rigid_binding_meV_per_A2": 12.53, "rise_of_second_sheet_by_the_dipole_eV": -0.008, "before_relaxing": {"symbols": ["Te", "Mo", "Te", "Te", "Mo", "Te", "Te", "Mo", "Te", "Te", "Mo", "Te", "Te", "Mo", "Te", "Te", "Mo", "Te", "Te", "Mo", "Te", "Te", "Mo", "Te", "Te", "Mo", "Te", "Te", "Mo", "Te", "Te", "Mo", "Te", "Te", "Mo", "Te", "Te", "Mo", "Te", "I", "I", "I", "Sb", "I", "I", "Sb", "I", "I", "I", "I", "Sb", "I", "I", "Sb", "I", "I", "I", "I", "Sb", "I", "I", "Sb", "I"], "cell": [[12.829251, 0.0, 0.0], [-6.414626, 11.110457, 0.0], [0.0, 0.0, 24.773195]], "positions": [[-1.480299, 8.831389, 7.0], [-2.960597, 10.255806, 8.795526], [-1.480299, 8.831389, 10.591053], [1.973731, 7.976738, 7.0], [0.493432, 9.401156, 8.795526], [1.973731, 7.976738, 10.591053], [5.42776, 7.122088, 7.0], [3.947462, 8.546505, 8.795526], [5.42776, 7.122088, 10.591053], [8.881789, 6.267437, 7.0], [7.401491, 7.691855, 8.795526], [8.881789, 6.267437, 10.591053], [-0.493433, 5.412787, 7.0], [-1.973731, 6.837204, 8.795526], [-0.493433, 5.412787, 10.591053], [2.960596, 4.558136, 7.0], [1.480298, 5.982554, 8.795526], [2.960596, 4.558136, 10.591053], [6.414626, 3.703486, 7.0], [4.934327, 5.127903, 8.795526], [6.414626, 3.703486, 10.591053], [9.868655, 2.848835, 7.0], [8.388357, 4.273253, 8.795526], [9.868655, 2.848835, 10.591053], [0.493433, 1.994185, 7.0], [-0.986866, 3.418602, 8.795526], [0.493433, 1.994185, 10.591053], [3.947462, 1.139534, 7.0], [2.467164, 2.563952, 8.795526], [3.947462, 1.139534, 10.591053], [7.401491, 0.284884, 7.0], [5.921193, 1.709301, 8.795526], [7.401491, 0.284884, 10.591053], [4.440894, 10.54069, 7.0], [9.375222, 0.854651, 8.795526], [4.440894, 10.54069, 10.591053], [-4.934328, 9.686039, 7.0], [0.0, 0.0, 8.795526], [-4.934328, 9.686039, 10.591053], [4.538656, 2.611415, 17.773195], [4.538656, 5.135556, 14.218053], [2.49597, 6.314901, 17.773195], [4.586418, 0.17, 15.995624], [2.495971, 1.43207, 14.218053], [0.31, 10.101112, 17.773195], [2.448209, 3.873485, 15.995624], [6.724626, 1.349345, 14.218053], [-1.87597, 6.314901, 17.773195], [-1.87597, 8.839041, 14.218053], [-3.918656, 10.018387, 17.773195], [-1.828208, 3.873486, 15.995624], [8.910596, 5.135556, 14.218053], [0.31, 2.694141, 17.773195], [-3.966417, 7.576971, 15.995624], [0.31, 5.052831, 14.218053], [4.538656, 10.018387, 17.773195], [10.953282, 1.43207, 14.218053], [8.910595, 2.611416, 17.773195], [4.586417, 7.576971, 15.995624], [2.49597, 8.839041, 14.218053], [6.724625, 6.397626, 17.773195], [8.862835, 0.169999, 15.995624], [6.724625, 8.756316, 14.218053]]}, "relaxed": {"symbols": ["Te", "Mo", "Te", "Te", "Mo", "Te", "Te", "Mo", "Te", "Te", "Mo", "Te", "Te", "Mo", "Te", "Te", "Mo", "Te", "Te", "Mo", "Te", "Te", "Mo", "Te", "Te", "Mo", "Te", "Te", "Mo", "Te", "Te", "Mo", "Te", "Te", "Mo", "Te", "Te", "Mo", "Te", "I", "I", "I", "Sb", "I", "I", "Sb", "I", "I", "I", "I", "Sb", "I", "I", "Sb", "I", "I", "I", "I", "Sb", "I", "I", "Sb", "I"], "cell": [[12.829251, 0.0, 0.0], [-6.414626, 11.110457, 0.0], [0.0, 0.0, 24.995418]], "positions": [[-1.480548, 8.831965, 7.0], [-2.959931, 10.256851, 8.790247], [-1.475648, 8.83102, 10.569079], [1.975002, 7.976127, 7.001668], [0.495692, 9.400656, 8.786438], [1.97023, 7.971614, 10.577563], [5.427299, 7.121779, 7.004183], [3.947648, 8.546013, 8.794316], [5.426126, 7.121531, 10.587508], [8.88037, 6.267599, 7.00186], [7.399942, 7.693865, 8.79264], [8.880393, 6.273949, 10.578172], [-0.493573, 5.411606, 7.00129], [-1.975074, 6.837721, 8.786261], [-0.498926, 5.416292, 10.575371], [2.961089, 4.557222, 7.003495], [1.479489, 5.980479, 8.789846], [2.957057, 4.555538, 10.585462], [6.414338, 3.703834, 7.004073], [4.933407, 5.1275, 8.79554], [6.415204, 3.703813, 10.589164], [9.868532, 2.848963, 7.003498], [8.387603, 4.274429, 8.793037], [9.866144, 2.852418, 10.585131], [0.493271, 1.994188, 7.004307], [-0.987888, 3.418085, 8.79348], [0.492643, 1.994468, 10.588447], [3.94786, 1.14029, 7.003184], [2.467006, 2.562844, 8.794489], [3.952957, 1.137315, 10.582948], [7.402404, 0.285895, 7.001917], [5.923121, 1.709194, 8.793073], [7.40553, 0.280373, 10.578987], [4.441175, 10.540306, 7.004111], [9.376962, 0.854796, 8.793238], [4.441676, 10.539507, 10.587881], [-4.934655, 9.686627, 7.003354], [2e-05, 0.000517, 8.79446], [-4.930877, 9.688643, 10.584236], [4.544563, 2.61184, 17.995418], [4.546924, 5.135787, 14.421117], [2.491215, 6.31643, 17.994435], [4.586224, 0.174233, 16.214287], [2.486923, 1.431161, 14.42364], [0.310692, 10.096772, 17.993525], [2.445041, 3.874627, 16.212231], [6.718321, 1.359529, 14.427773], [-1.872571, 6.317981, 17.993692], [-1.877339, 8.835736, 14.432802], [-3.923769, 10.019063, 17.99369], [-1.8318, 3.870678, 16.213237], [8.908456, 5.124868, 14.42721], [0.311261, 2.68919, 17.994445], [-3.964738, 7.579085, 16.214871], [0.318209, 5.054817, 14.426879], [4.541864, 10.022048, 17.993425], [10.959842, 1.426953, 14.421234], [8.90819, 2.616264, 17.994349], [4.590097, 7.575541, 16.211963], [2.492804, 8.842254, 14.424463], [6.722485, 6.392477, 17.994601], [8.864572, 0.166823, 16.212133], [6.722858, 8.760237, 14.420317]]}}, "notes_on_the_results": {"warnings": ["One barrier is too near zero for this method to settle the type of alignment."]}, "run_times": ["r²SCAN+rVV10 relaxation of a free sheet in VASP, on 9×9 k-points (3 atoms): 271 s on 16 vCPUs (Intel Xeon).", "r²SCAN and HSE06 bands of a free sheet in VASP, on 18×18 k-points (3 atoms): 262 s on 16 vCPUs (Intel Xeon).", "r²SCAN bands of a free sheet with spin–orbit coupling in VASP, on 36×36 k-points (3 atoms): 440 s on 16 vCPUs (Intel Xeon).", "r²SCAN+rVV10 relaxation of a free sheet in VASP, on 5×5 k-points (8 atoms): 1,264 s on 16 vCPUs (Intel Xeon).", "r²SCAN and HSE06 bands of a free sheet in VASP, on 6×6 k-points (8 atoms): 118 s on 60 vCPUs (AMD EPYC).", "r²SCAN bands of a free sheet with spin–orbit coupling in VASP, on 6×6 k-points (8 atoms): 300 s on 60 vCPUs (Intel Xeon).", "r²SCAN+rVV10 search for the stack's spacing in VASP, on 2×2 k-points (63 atoms): 2,185 s on 60 vCPUs (Intel Xeon).", "r²SCAN+rVV10 relaxation of the stack in VASP, on 2×2 k-points (63 atoms): 10,200 s on 60 vCPUs (AMD EPYC).", "r²SCAN+rVV10 energy and dipole of the stack in VASP, on 2×2 k-points (63 atoms): 609 s on 60 vCPUs (Intel Xeon).", "r²SCAN+rVV10 energy and dipole of the stack's lower sheet in VASP, on 2×2 k-points (39 atoms): 595 s on 60 vCPUs (AMD EPYC).", "r²SCAN+rVV10 energy and dipole of the stack's upper sheet in VASP, on 2×2 k-points (24 atoms): 273 s on 60 vCPUs (AMD EPYC)."]}